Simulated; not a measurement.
{"formula": "K(NH3)2NH2", "space_group": "C222_1", "property": "effective masses", "method": {"name": "r²SCAN+rVV10 without spin–orbit coupling or phonons, as the bare bands' conductivity masses, averaged over each edge's carriers at 300 K", "program": "The DFT code and BoltzTraP2 26.3.1", "known_error": "We have no test on bands as narrow as its holes', whose masses depend strongly on the functional, and whose real carriers often hop as small polarons, while in our tests the electrons' masses of 12 semiconductors were 8% off HSE06's."}, "notes": ["A carrier's mass is the harmonic mean over directions.", "The distance to the next band is the least at one k-point, among the states within 0.1 eV of the edge.", "Coordinates of k are in the reciprocal axes of the conventional cell.", "The remaining notes are on the crystal's structure and ground state.", "The gap in r²SCAN+rVV10 is typically 20 to 30% too narrow, by our tests."], "structure": {"cell": {"a": 6.699, "b": 9.759, "c": 6.514}, "sites": [["K", "4b", 0, 0.0619, 0.25], ["N", "4a", 0.6783, 0, 0], ["N", "8c", 0.2307, 0.1799, 0.912], ["H", "8c", 0.0818, 0.4968, 0.8783], ["H", "8c", 0.1314, 0.3426, 0.4695], ["H", "8c", 0.2072, 0.2829, 0.9378], ["H", "8c", 0.2438, 0.1649, 0.7574]], "relaxed_in": "r²SCAN+rVV10", "starting_structure": "a calculated one from the Materials Project"}, "values": {"electron_mass_mₑ": 0.48, "electron_masses_by_direction_mₑ": {"along b": 0.42, "along a": 0.51, "along c": 0.52}, "electron_density_of_states_mass_mₑ": 0.47, "effective_density_of_conduction_states_at_300_K_per_cm3": 8.2e+18, "conduction_bottom_at": "Γ", "distance_to_the_next_conduction_band_eV": 2.82, "hole_mass_mₑ": 5.1, "hole_masses_by_direction_mₑ": {"along b": 2.4, "along c": 6.6, "along a": 44}, "hole_density_of_states_mass_mₑ": 10, "effective_density_of_valence_states_at_300_K_per_cm3": 8.3e+20, "valence_top_at": "near k = (0.5, 0, 0)", "distance_to_the_next_valence_band_eV": 0.0}, "ground_state": {"method": "r²SCAN+rVV10", "program": "dft", "energy_above_hull_meV_per_atom": 0, "magnetic_order": "none"}, "run_times": {"this_property": ["r²SCAN+rVV10 single point with band energies, 5 runs (24 atoms, 48 k-points): from 7 s (bands at 58 k-points) to 19 s (bands at 206 k-points) on 16 vCPUs, summing to 61 s.", "r²SCAN+rVV10 single point with band energies (24 atoms, 48 k-points, bands at 1 k-point): 9 s on 4 vCPUs (AMD EPYC).", "BoltzTraP2, band interpolation and Boltzmann transport (24 atoms, 3 bands, 511 irreducible k-points): 4 s on 4 vCPUs (Intel Xeon).", "Together these used 17 vCPU-minutes."]}}